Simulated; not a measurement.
{"formula": "CaAl2O(BO3)2", "space_group": "R-3c", "property": "vacancy", "of": {"defect": "Ca vacancy", "charge": 0}, "method": {"name": "r²SCAN supercell, relaxed in a fixed cell", "program": "dft", "known_error": "In 25 pure metals the vacancy's energy was 0.3 eV from the measured one on average and up to 1.1 eV off, and five vacancies other than O's in compounds with a gap were 0.2 to 1.1 eV too low; no alloy or metallic compound was checked, and of magnetic compounds only two oxides, whose O vacancies were 0.3 and 0.9 eV too high."}, "notes": ["It is in a supercell of 96 atoms that repeats every 9.6 Å.", "In the compound the chemical potential of Ca is at most its element's, and wherever it is lower, the vacancy costs less by as much.", "Only the neutral defect was calculated, though in a crystal with a gap a charged one may cost less.", "The remaining notes are on the crystal's structure and ground state.", "The gap in r²SCAN is typically 20 to 30% too narrow, by our tests."], "caution": "Some of these results are doubtful; see the notes after them.", "values": {"formation_energy_with_its_atom_put_in_its_element_eV": 11.73, "the_same_with_no_atom_moved_eV": 12.35, "element_as": "fcc Ca (space group Fm-3m)", "change_of_net_moment_muB": 2.0}, "structure": {"cell": {"a": 4.821, "c": 46.675}, "sites": [["Ca", "6b", 0, 0, 0], ["Al", "12c", 0, 0, 0.2141], ["B", "12c", 0, 0, 0.1343], ["O", "6a", 0, 0, 0.25], ["O", "36f", 0.0316, 0.4032, 0.0314]], "relaxed_in": "r²SCAN", "starting_structure": "a calculated one from the Materials Project"}, "ground_state": {"method": "r²SCAN", "program": "dft", "energy_above_hull_meV_per_atom": 20, "magnetic_order": "none"}, "notes_on_the_results": {"notes": ["Relaxing moves the nearest atoms: 6 O by 0.24 Å outwards.", "The crystal's gap in r²SCAN is 5.46 eV, and the vacancy leaves 3.0 electrons in it, about 0.3 eV above the valence band, and 2.0 empty states in it, about 0.3 eV above the valence band. Further filled levels lie up to about 0.2 eV above the valence band.", "Many real oxides, nitrides and halides trap a hole on one or two anions beside a cation's vacancy, and a functional without exact exchange tends to spread it. So such a vacancy's empty levels may lie much deeper in the gap, and nothing here shows that it is a shallow acceptor.", "A learned potential (PET-OMat) gave DFT its first guess, and found no other low minimum by pushing the atoms around this vacancy. From the undistorted crystal, DFT reached the same energy. Two further starting structures for DFT had a new bond between two of the vacancy's anions. Those gave no clearly lower form."]}, "run_times": {"this_property": ["The learned potential PET-OMat, relaxations of a supercell with a vacancy (95 atoms, 1 defect position): 79 s on 16 vCPUs (AMD EPYC).", "r²SCAN relaxation in a fixed cell, 9 runs (4 k-points): from 15 s to 48 s (both of those: 95 atoms, spin-polarised, 4 steps) on 16 vCPUs (Intel Xeon), summing to 4.5 min.", "r²SCAN single point, 18 runs (95 atoms, spin-polarised): from 12 s to 49 s (both of those: 4 k-points) on 16 vCPUs (Intel Xeon), summing to 8.8 min.", "r²SCAN single point, 2 runs (24 atoms): 9 s (16 k-points) and 17 s (64 k-points) on 4 vCPUs.", "Together these used 3.9 vCPU-hours.", "Its runs, timed or not, include those on the perfect crystal, but not any shared ones behind its element's energy."]}}